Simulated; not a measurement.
{"formula": "Cu2SiSeS2", "space_group": "Imm2", "property": "point defect", "of": {"defect": "Si on Cu's site"}, "method": {"name": "HSE06 supercell at one k-point, with the atoms held where r²SCAN left them after a search in PBEsol, and corrected for its size", "program": "VASP 6.6.1, with our DFT code for the band gap and the permittivities, our DFT code for the step to the valence-band top, and pydefect 0.10.1 for the correction", "known_error": "This sort of defect wasn't checked systematically, but donors' levels deeper than 0.1 eV were 0.3 eV from measured ones on average, and anion vacancies' 0.5 eV. Any check of this hybrid's levels against measurement, here or in the notes, used r²SCAN's step from the supercell's highest filled level to the valence-band top. None was repeated with the hybrid's own step, which is used here. That step is calculated in our DFT code, and is taken to be the same in VASP."}, "notes": ["Charges from +3 to −3 were calculated, in a supercell of 54 atoms whose images lie 11.1 Å apart. There, at one mean-value k-point, away from Γ, VASP relaxed 25 defect structures with PBEsol, and then, with r²SCAN, the best at each charge that the defect held. A relaxation stops, often at its first step in the second functional, once it is predicted to gain under 4 meV more in the first or 8 meV in the second, and that gain is counted. One that runs out of steps may have up to 50 meV left. The size correction (after Kumagai and Oba) uses a static permittivity of 9.8 to 12.5 by axis.", "Only the nearest neighbours are listed, so longer bonds may be left out.", "The remaining notes are on the crystal's structure and ground state.", "r²SCAN puts Cu's and Ag's filled d levels too high, so such a compound's gap is typically 0.6 to 1.1 eV too narrow, and can close."], "caution": "Some of these results are doubtful; see the notes after them.", "values": {"host_band_gap_eV": 1.26, "stable_charges": [3, 1, -1], "further_charges_may_be_stable": true, "transition_levels": [{"charges": "+3/+1", "above_valence_band_eV": 0.0, "below_conduction_band_eV": 1.26}, {"charges": "+1/-1", "above_valence_band_eV": 1.03, "below_conduction_band_eV": 0.24}]}, "structure": {"cell": {"a": 3.745, "b": 11.056, "c": 5.371}, "sites": [["Cu", "4d", 0, 0.3252, 0], ["Si", "2a", 0, 0, 0.0602], ["Se", "2b", 0, 0.5, 0.2856], ["S", "4d", 0, 0.1631, 0.2632]], "relaxed_in": "r²SCAN", "starting_structure": "a calculated one, made by putting other elements into a structure from the Materials Project or the Crystallography Open Database and relaxing it with the learned potential PET-OMat"}, "ground_state": {"method": "r²SCAN", "program": "our DFT code", "energy_above_hull_meV_per_atom": 5, "magnetic_order": "none"}, "notes_on_the_results": {"notes": ["VASP then ran HSE06 on five of the defect's structures and on the perfect cell, with the atoms held. Those are the states that were stable in r²SCAN or might become so, and the hybrid hasn't tested any other charge. The valence-band top is the perfect cell's highest level, moved by HSE06's own step from its k-point to the true top, and the gap of 1.3 eV is HSE06's by our DFT code. The step from the perfect cell's highest filled level to the valence-band top is 0.32 eV, by two HSE06 runs in our DFT code on r²SCAN's structures: the perfect supercell at its one k-point, and the crystal's own cell on a k-mesh. Having only one k-point shifts that level, usually downwards through the exact exchange, and counting the step from it cancels that error.", "As the Fermi level rises through the gap, the defect's charge goes from +3 to +1, then −1. (+3/+1) lies 0.00 eV above the valence-band top and 1.26 eV below the conduction-band bottom. It takes more than one electron at once, but there the charge +2 lies 0.09 eV higher, so near that a negative U isn't shown. (+1/−1) lies 1.03 eV above the valence-band top and 0.24 eV below the conduction-band bottom. It takes more than one electron at once, but there the charge 0 lies 0.02 eV higher, so near that a negative U isn't shown.", "Counting from the valence-band top, the study from r²SCAN's energies, in the same gap, has (+3/+1) at 0.12 eV; (+1/0) at 1.04 eV; (0/−1) at 1.08 eV.", "At a charge of +3, it has 3 S at 2.20 Å and 1 Se at 2.37 Å, where Cu had 3 S at 2.27 Å and 1 Se at 2.47 Å. At a charge of +1, it has 3 S at 2.31 to 2.58 Å and 1 Se at 2.97 Å, where Cu had 3 S at 2.27 Å and 1 Se at 2.47 Å, and lies 0.7 Å off the site. At a charge of −1, it has 2 S at 2.30 to 2.53 Å, 1 Si at 2.36 Å and 1 Cu at 2.46 Å, where Cu had 3 S at 2.27 Å and 1 Se at 2.47 Å (of which 1 Se is now 3.16 Å away and 1 S is now 2.90 Å away), and lies 1.2 Å off the site, and one S atom has moved 1.0 Å away from the defect's site.", "That near the valence-band top, and at so high a charge, (+3/+1) may not lie in the gap at all, given the error of the correction for the cell's size.", "Another form of this crystal is 5 meV per atom lower, so this one may be unstable to a distortion that this supercell can't hold."]}, "run_times": {"this_property": ["Our DFT code, r²SCAN single point (6 atoms, 72 k-points): 6 s on 4 vCPUs (Intel Xeon 6975P-C).", "Our DFT code, HSE06 single point with band energies (6 atoms, 135 k-points, bands at 1 k-point): 36 s on 16 vCPUs (AMD EPYC).", "Our DFT code, r²SCAN single point with band energies (6 atoms, 243 k-points, bands at 4 k-points): 10 s on 4 vCPUs (AMD EPYC).", "Our DFT code, r²SCAN DFPT Γ-point phonons, permittivity and Born charges with their ground state (6 atoms, 320 k-points, further k-points of its own for the field's response): 2.4 min on 4 vCPUs (Intel Xeon 6975P-C).", "pydefect, finite-size charge corrections, 32 runs: 2 to 3 s each on 4 vCPUs, summing to 76 s.", "Our DFT code, HSE06 single point of the perfect supercell for the step to the valence-band top (54 atoms, 1 k-point): 31 s on 16 vCPUs (Intel Xeon).", "Our DFT code, HSE06 single point with band edges for the step to the valence-band top (6 atoms, 175 k-points): 29 s on 16 vCPUs (Intel Xeon).", "Its runs, timed or not, include those on the perfect crystal, and the semilocal search for the defect's structures."]}}